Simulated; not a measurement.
{"formula": "HfB2", "space_group": "P6/mmm", "property": "relaxed structure and ground state", "method": {"name": "optB86b-vdW", "program": "VASP 6.6.1", "in_general": "The crystal is relaxed with density functional theory in VASP, a plane-wave PAW code, using optB86b-vdW, a nonlocal van der Waals functional, with spin. DFT starts from a learned potential's guess (PET-MAD or PET-OMat) where that lies near the starting structure, and from the starting structure too where the guess goes far. A few collinear magnetic orders are tried wherever a moment survives, and the relaxation keeps the starting symmetry unless such an order lowers it. All this is at 0 K, for perfectly ordered crystals, without zero-point energy, spin–orbit coupling or a Hubbard U. VASP gives the energies, forces and stresses, and our own optimiser moves the atoms and the cell, with the stress corrected for the finite cutoff."}, "values": {"volume_Å3_per_atom": 9.9, "density_g_per_cm3": 11.19, "formation_energy_eV_per_atom": -1.048, "band_gap_eV": 0.0, "magnetic_order": "none"}, "structure": {"cell": {"a": 3.138, "c": 3.483}, "sites": [["Hf", "1a", 0, 0, 0], ["B", "2d", "1/3", "2/3", 0.5]], "relaxed_in": "optB86b-vdW", "starting_structure": "a measured one from the Crystallography Open Database", "before_relaxation": {"space_group": "P6/mmm", "cell": {"a": 3.14, "c": 3.48}, "sites": [["Hf", "1a", 0, 0, 0], ["B", "2d", "1/3", "2/3", 0.5]]}}, "measured": ["Measured at an unlisted temperature: a = 3.140 Å and c = 3.480 Å (Holleck, Journal of Nuclear Materials, 1967; COD 1510711). The relaxed volume is the same."], "notes_on_the_results": {"notes": ["Relaxed HfB₂: space group P6/mmm, 3 atoms in the primitive cell, 9.90 Å³ per atom, 11.19 g/cm³", "Neighbours: Hf has 12 B at 2.51 Å and 8 Hf (6 at 3.14 and 2 at 3.48 Å). B has 3 B at 1.81 Å and 6 Hf at 2.51 Å.", "Formation energy: −1.048 eV per atom, from hcp Hf (space group P6_3/mmc) and α-rhombohedral B (space group R-3m).", "Magnetism: no moments. No lower state came from starting with parallel spins.", "Band gap (optB86b-vdW): none, so it is a metal. Its electrons could fill whole bands, but these overlap the next by at least 1.41 eV. The density of states at the Fermi level, averaged over about 0.1 eV, is 0.09 per eV per atom."]}, "run_times": {"this_calculation": ["VASP, optB86b-vdW single point, 3 runs (3 atoms, light settings): from 9 s (900 k-points) to 16 s (900 k-points, spin-polarised) on 16 vCPUs, summing to 40 s.", "The learned potential PET-OMat, finite-difference Hessian to precondition DFT's relaxation, 2 runs (3 atoms): 8 s each on 4 vCPUs (AMD EPYC).", "VASP, optB86b-vdW relaxation, 2 runs (3 atoms, 3 steps): 30 s (900 k-points) and 71 s (4,335 k-points) on 16 vCPUs (Intel Xeon).", "VASP, optB86b-vdW single point with band energies (3 atoms, 1,617 k-points, bands at 288 k-points): 49 s on 16 vCPUs (AMD EPYC).", "Together these used 52 vCPU-minutes."]}}